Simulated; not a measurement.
{"formula": "AgC12N2H8Cl", "space_group": "C2", "property": "Raman spectrum", "method": {"name": "harmonic modes at Γ, from force constants by displacements in r²SCAN+rVV10, and Born charges and Raman tensors by perturbation theory in r²SCAN, with Placzek's formula for a powder's areas at 532 nm and 300 K, off resonance", "program": "The DFT code, with our own scripts for the modes, their symmetries and their areas", "known_error": "In our tests on 40 insulators, half of 110 measured Raman lines were met within 1.4%, and nine in ten within 7%; the line of largest area was the one that is measured strongest in 8 of 10 crystals (whose spectra we took from memory), and no efficiency was set against a measured one."}, "notes": ["Strongest means of largest area. Widths aren't calculated, and a narrow line may stand taller.", "Only a few kinds of bond are examined in naming a mode's motion, so it may also stretch others.", "Polar modes are given at their transverse frequencies, with only the Raman area that is scattered within about 15 cm⁻¹ of those. Their longitudinal and oblique waves scatter at other frequencies, and are left out of the lines, the total and the shares.", "Stability away from Γ wasn't calculated.", "The remaining notes are on the crystal's structure and ground state.", "r²SCAN+rVV10 puts Cu's and Ag's filled d levels too high, so such a compound's gap is typically 0.6 to 1.1 eV too narrow, and can close."], "caution": "Some of these results are doubtful; see the notes after them.", "values": {"lines_allowed_by_symmetry": 69, "strongest_line_cm-1": 116, "strongest_line_percent_of_area": 18, "strongest_line_efficiency_1e-9_per_cm_per_sr": 510, "total_efficiency_1e-9_per_cm_per_sr": 2800, "lines": [{"frequency_cm-1": 33, "symmetry": "B", "area_percent_of_strongest": null, "kinetic_energy_and_motion": "C 65%, Ag 22%; turns C₁₂H₈N₂ groups"}, {"frequency_cm-1": 47, "symmetry": "B", "area_percent_of_strongest": null, "kinetic_energy_and_motion": "Ag 56%, C 35%"}, {"frequency_cm-1": 71, "symmetry": "B", "area_percent_of_strongest": 8, "kinetic_energy_and_motion": "Cl 63%, Ag 22%"}, {"frequency_cm-1": 105, "symmetry": "B", "area_percent_of_strongest": 14, "kinetic_energy_and_motion": "C 40%, Cl 31%, N 17%"}, {"frequency_cm-1": 116, "symmetry": "A", "area_percent_of_strongest": 100, "kinetic_energy_and_motion": "C 76%; turns C₁₂H₈N₂ groups"}, {"frequency_cm-1": 130, "symmetry": "B", "area_percent_of_strongest": 34, "kinetic_energy_and_motion": "C 72%; turns C₁₂H₈N₂ groups"}, {"frequency_cm-1": 130, "symmetry": "A", "area_percent_of_strongest": 24, "kinetic_energy_and_motion": "C 45%, Ag 42%"}, {"frequency_cm-1": 154, "symmetry": "A", "area_percent_of_strongest": 7, "kinetic_energy_and_motion": "C 42%, Cl 18%, Ag 16%; bends C₁₂H₈N₂ groups"}, {"frequency_cm-1": 161, "symmetry": "B", "area_percent_of_strongest": 2, "kinetic_energy_and_motion": "C 65%, N 17%; bends C₁₂H₈N₂ groups"}, {"frequency_cm-1": 163, "symmetry": "A", "area_percent_of_strongest": 8, "kinetic_energy_and_motion": "Cl 64%, C 20%"}, {"frequency_cm-1": 199, "symmetry": "B", "area_percent_of_strongest": "<1", "kinetic_energy_and_motion": "Cl 72%, Ag 20%; stretches Ag–Cl"}, {"frequency_cm-1": 266, "symmetry": "B", "area_percent_of_strongest": 2, "kinetic_energy_and_motion": "C 79%, H 21%; bends C₁₂H₈N₂ groups"}, {"frequency_cm-1": 266, "symmetry": "A", "area_percent_of_strongest": 3, "kinetic_energy_and_motion": "C 65%, N 23%; bends C₁₂H₈N₂ groups"}, {"frequency_cm-1": 272, "symmetry": "A", "area_percent_of_strongest": 3, "kinetic_energy_and_motion": "C 66%, N 22%; bends C₁₂H₈N₂ groups"}, {"frequency_cm-1": 415, "symmetry": "A", "area_percent_of_strongest": 4, "kinetic_energy_and_motion": "C 62%, N 20%, H 18%; bends C₁₂H₈N₂ groups"}, {"frequency_cm-1": 426, "symmetry": "A", "area_percent_of_strongest": 12, "kinetic_energy_and_motion": "C 81%; bends C₁₂H₈N₂ groups"}, {"frequency_cm-1": 444, "symmetry": "B", "area_percent_of_strongest": "<1", "kinetic_energy_and_motion": "C 64%, H 18%, N 18%; bends C₁₂H₈N₂ groups"}, {"frequency_cm-1": 479, "symmetry": "B", "area_percent_of_strongest": 1, "kinetic_energy_and_motion": "C 66%, N 24%; bends C₁₂H₈N₂ groups"}, {"frequency_cm-1": 506, "symmetry": "B", "area_percent_of_strongest": "<1", "kinetic_energy_and_motion": "C 67%, H 21%; bends C₁₂H₈N₂ groups"}, {"frequency_cm-1": 522, "symmetry": "B", "area_percent_of_strongest": 3, "kinetic_energy_and_motion": "C 79%, H 15%; bends C₁₂H₈N₂ groups"}, {"frequency_cm-1": 564, "symmetry": "A", "area_percent_of_strongest": 3, "kinetic_energy_and_motion": "C 82%; bends C₁₂H₈N₂ groups"}, {"frequency_cm-1": 567, "symmetry": "A", "area_percent_of_strongest": 3, "kinetic_energy_and_motion": "C 77%, H 21%; bends C₁₂H₈N₂ groups"}, {"frequency_cm-1": 623, "symmetry": "A", "area_percent_of_strongest": "<1", "kinetic_energy_and_motion": "C 64%, H 19%, N 17%; bends C₁₂H₈N₂ groups"}, {"frequency_cm-1": 637, "symmetry": "B", "area_percent_of_strongest": 2, "kinetic_energy_and_motion": "C 66%, N 29%; bends C₁₂H₈N₂ groups"}, {"frequency_cm-1": 730, "symmetry": "A", "area_percent_of_strongest": 37, "kinetic_energy_and_motion": "C 57%, N 36%; stretches C–C symmetrically"}, {"frequency_cm-1": 741, "symmetry": "B", "area_percent_of_strongest": "<1", "kinetic_energy_and_motion": "C 87%; bends C₁₂H₈N₂ groups"}, {"frequency_cm-1": 749, "symmetry": "B", "area_percent_of_strongest": "<1", "kinetic_energy_and_motion": "C 62%, H 22%, N 16%; bends C₁₂H₈N₂ groups"}, {"frequency_cm-1": 796, "symmetry": "B", "area_percent_of_strongest": "<1", "kinetic_energy_and_motion": "H 83%, C 16%; bends C₁₂H₈N₂ groups"}, {"frequency_cm-1": 831, "symmetry": "A", "area_percent_of_strongest": 2, "kinetic_energy_and_motion": "H 66%, C 32%; bends C₁₂H₈N₂ groups"}, {"frequency_cm-1": 843, "symmetry": "A", "area_percent_of_strongest": "<1", "kinetic_energy_and_motion": "C 81%; bends C₁₂H₈N₂ groups"}, {"frequency_cm-1": 867, "symmetry": "B", "area_percent_of_strongest": "<1", "kinetic_energy_and_motion": "H 57%, C 41%; bends C₁₂H₈N₂ groups"}, {"frequency_cm-1": 875, "symmetry": "A", "area_percent_of_strongest": 2, "kinetic_energy_and_motion": "C 76%, N 16%; bends C₁₂H₈N₂ groups"}, {"frequency_cm-1": 901, "symmetry": "B", "area_percent_of_strongest": 3, "kinetic_energy_and_motion": "C 59%, N 28%; bends C₁₂H₈N₂ groups"}, {"frequency_cm-1": 960, "symmetry": "A", "area_percent_of_strongest": "<1", "kinetic_energy_and_motion": "H 70%, C 29%; bends C₁₂H₈N₂ groups"}, {"frequency_cm-1": 967, "symmetry": "B", "area_percent_of_strongest": "<1", "kinetic_energy_and_motion": "H 71%, C 29%; bends C₁₂H₈N₂ groups"}, {"frequency_cm-1": 1005, "symmetry": "A", "area_percent_of_strongest": 2, "kinetic_energy_and_motion": "H 77%, C 23%; bends C₁₂H₈N₂ groups"}, {"frequency_cm-1": 1012, "symmetry": "B", "area_percent_of_strongest": "<1", "kinetic_energy_and_motion": "H 74%, C 26%; bends C₁₂H₈N₂ groups"}, {"frequency_cm-1": 1018, "symmetry": "A", "area_percent_of_strongest": "<1", "kinetic_energy_and_motion": "H 74%, C 26%; bends C₁₂H₈N₂ groups"}, {"frequency_cm-1": 1053, "symmetry": "B", "area_percent_of_strongest": "<1", "kinetic_energy_and_motion": "C 87%"}, {"frequency_cm-1": 1070, "symmetry": "A", "area_percent_of_strongest": 19, "kinetic_energy_and_motion": "C 57%, H 36%; stretches C–C"}, {"frequency_cm-1": 1098, "symmetry": "B", "area_percent_of_strongest": "<1", "kinetic_energy_and_motion": "C 54%, H 37%; bends C₁₂H₈N₂ groups"}, {"frequency_cm-1": 1118, "symmetry": "A", "area_percent_of_strongest": 1, "kinetic_energy_and_motion": "H 42%, C 42%, N 16%"}, {"frequency_cm-1": 1158, "symmetry": "B", "area_percent_of_strongest": "<1", "kinetic_energy_and_motion": "H 79%, C 15%; bends C₁₂H₈N₂ groups"}, {"frequency_cm-1": 1173, "symmetry": "A", "area_percent_of_strongest": 2, "kinetic_energy_and_motion": "H 84%, C 16%; bends C₁₂H₈N₂ groups"}, {"frequency_cm-1": 1223, "symmetry": "A", "area_percent_of_strongest": 1, "kinetic_energy_and_motion": "H 56%, C 41%; bends C₁₂H₈N₂ groups"}, {"frequency_cm-1": 1248, "symmetry": "B", "area_percent_of_strongest": "<1", "kinetic_energy_and_motion": "H 52%, C 44%; bends C₁₂H₈N₂ groups"}, {"frequency_cm-1": 1250, "symmetry": "A", "area_percent_of_strongest": 8, "kinetic_energy_and_motion": "C 60%, H 33%"}, {"frequency_cm-1": 1294, "symmetry": "B", "area_percent_of_strongest": 1, "kinetic_energy_and_motion": "H 52%, C 41%; bends C₁₂H₈N₂ groups"}, {"frequency_cm-1": 1339, "symmetry": "A", "area_percent_of_strongest": 6, "kinetic_energy_and_motion": "C 73%, H 16%"}, {"frequency_cm-1": 1366, "symmetry": "B", "area_percent_of_strongest": 2, "kinetic_energy_and_motion": "C 80%, N 16%"}, {"frequency_cm-1": 1378, "symmetry": "A", "area_percent_of_strongest": 24, "kinetic_energy_and_motion": "H 39%, C 31%, N 29%"}, {"frequency_cm-1": 1426, "symmetry": "A", "area_percent_of_strongest": 70, "kinetic_energy_and_motion": "C 83%, H 16%; stretches C–C antisymmetrically"}, {"frequency_cm-1": 1446, "symmetry": "B", "area_percent_of_strongest": 2, "kinetic_energy_and_motion": "H 51%, C 41%"}, {"frequency_cm-1": 1449, "symmetry": "B", "area_percent_of_strongest": "<1", "kinetic_energy_and_motion": "C 45%, H 39%, N 15%"}, {"frequency_cm-1": 1472, "symmetry": "A", "area_percent_of_strongest": 24, "kinetic_energy_and_motion": "C 67%, H 31%"}, {"frequency_cm-1": 1522, "symmetry": "B", "area_percent_of_strongest": "<1", "kinetic_energy_and_motion": "C 71%, H 25%; stretches C–C"}, {"frequency_cm-1": 1533, "symmetry": "A", "area_percent_of_strongest": 5, "kinetic_energy_and_motion": "C 77%, H 18%; stretches C–C"}, {"frequency_cm-1": 1592, "symmetry": "B", "area_percent_of_strongest": 7, "kinetic_energy_and_motion": "C 83%"}, {"frequency_cm-1": 1609, "symmetry": "A", "area_percent_of_strongest": 8, "kinetic_energy_and_motion": "C 78%; stretches C–C"}, {"frequency_cm-1": 1627, "symmetry": "B", "area_percent_of_strongest": 11, "kinetic_energy_and_motion": "C 85%; stretches C–C antisymmetrically"}, {"frequency_cm-1": 1639, "symmetry": "A", "area_percent_of_strongest": 6, "kinetic_energy_and_motion": "C 91%; stretches C–C antisymmetrically"}, {"frequency_cm-1": 3137, "symmetry": "B", "area_percent_of_strongest": 3, "kinetic_energy_and_motion": "H 92%; stretches C–H"}, {"frequency_cm-1": 3140, "symmetry": "A", "area_percent_of_strongest": 3, "kinetic_energy_and_motion": "H 92%; stretches C–H"}, {"frequency_cm-1": 3148, "symmetry": "A", "area_percent_of_strongest": 9, "kinetic_energy_and_motion": "H 92%; stretches C–H"}, {"frequency_cm-1": 3149, "symmetry": "B", "area_percent_of_strongest": 3, "kinetic_energy_and_motion": "H 92%; stretches C–H"}, {"frequency_cm-1": 3153, "symmetry": "B", "area_percent_of_strongest": 8, "kinetic_energy_and_motion": "H 92%; stretches C–H"}, {"frequency_cm-1": 3160, "symmetry": "A", "area_percent_of_strongest": 12, "kinetic_energy_and_motion": "H 91%; stretches C–H"}, {"frequency_cm-1": 3161, "symmetry": "B", "area_percent_of_strongest": 8, "kinetic_energy_and_motion": "H 91%; stretches C–H"}, {"frequency_cm-1": 3163, "symmetry": "A", "area_percent_of_strongest": 26, "kinetic_energy_and_motion": "H 91%; stretches C–H"}], "optical_modes_by_where_symmetry_allows_them": {"Raman and infrared": "34A + 35B"}, "mean_electronic_permittivity": 3.56}, "structure": {"cell": {"a": 12.136, "b": 10.078, "c": 4.309, "beta": 108.64}, "sites": [["Ag", "2a", 0, 0.0021, 0], ["C", "4c", 0.0444, 0.4481, 0.9359], ["C", "4c", 0.0478, 0.6923, 0.9346], ["C", "4c", 0.093, 0.5696, 0.8697], ["C", "4c", 0.1775, 0.8098, 0.7527], ["C", "4c", 0.1861, 0.5736, 0.7424], ["C", "4c", 0.2284, 0.6941, 0.6807], ["N", "4c", 0.0918, 0.8095, 0.8802], ["H", "4c", 0.0784, 0.355, 0.8783], ["H", "4c", 0.2078, 0.9071, 0.7074], ["H", "4c", 0.1999, 0.1998, 0.4181], ["H", "4c", 0.2235, 0.4812, 0.6939], ["Cl", "2b", 0, 0.1342, 0.5]], "relaxed_in": "r²SCAN+rVV10", "starting_structure": "a measured one from the Crystallography Open Database"}, "ground_state": {"method": "r²SCAN+rVV10", "program": "dft", "energy_above_hull_meV_per_atom": 221, "magnetic_order": "none"}, "notes_on_the_results": {"notes": ["Its lines under 50 cm⁻¹ aren't counted among the strongest, in the shares or in the efficiencies. They lie close to the laser's own line, and their areas go nearly as the inverse square of an unsure frequency. As calculated, and in percent of the strongest line above 50 cm⁻¹, those areas are 39 at 33 and 24 at 47 cm⁻¹.", "The line at 1426 cm⁻¹ is 70% as strong as the strongest, so the calculation's error could make them change places.", "In the vibration at 116 cm⁻¹, with the largest move of an atom taken as 0.1 Å, the first-order changes of length include +0.02 Å for Ag–N (2.38 Å long).", "For the three strongest lines above 50 cm⁻¹, the sites with at least 15% of the kinetic energy are: C6 (31%) and C4 (27%) in the A line at 116 cm⁻¹; C2 (34%) and C3 (30%) in the A line at 1426 cm⁻¹; N (36%) and C5 (27%) in the A line at 730 cm⁻¹. An element's sites are numbered in the structure's order.", "With a least direct gap of only 1.61 eV in r²SCAN+rVV10, the Raman strengths are rough, and in our test a gap of 1.2 eV gave ZnO the wrong strongest line. They grow fast as a gap narrows, so any error in the gap shows in them, and a laser of 2.33 eV that is near the real gap, or above it, gives other strengths, by resonance.", "The remaining notes are on the crystal's structure and ground state.", "Its volume ends 6% smaller than in the measured structure from which it began. The calculation leaves out thermal and zero-point expansion."]}, "run_times": {"this_property": ["r²SCAN+rVV10 finite-difference Γ-point phonons with their ground state (24 atoms, 75 k-points): 4.4 min on 16 vCPUs (AMD EPYC).", "r²SCAN DFPT permittivity and Born charges with their ground state (24 atoms, 75 k-points, further k-points of its own for the field's response): 20 s on 16 vCPUs (AMD EPYC).", "r²SCAN DFPT Raman tensors and χ⁽²⁾ with their ground state (24 atoms, 54 k-points, further k-points of its own for the field's response): 2.3 min on 16 vCPUs (Intel Xeon).", "Together these used 1.9 vCPU-hours."]}}